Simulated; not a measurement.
{"material": "amorphous SiO₂/largely crystalline HfO₂ with an oxide layer of 75% Nd and 25% Sm", "family": "dipole layers between amorphous silica and largely crystalline hafnia", "design": {"dopant": "Sm", "codopant": "Nd", "share": 75}, "added_cations_1e14_per_cm2": {"Nd": 5.44, "Sm": 1.81}, "method": "Learned potentials made this structure. NEP89 quenched the two films, and PET-MAD relaxed them, and then, with every mass set to 25 u, melted the middle of the stack at 5000 K, held it at 3200 K for 4.5 ps, cooled it to 1400 K in 9 ps and then to 100 K, and relaxed it. r²SCAN in our DFT code at 500 eV (PAW, Γ point, dipole correction) then relaxed it for up to 12 steps, towards 0.12 eV/Å. Atoms tagged 0 stayed where the potentials put them, and those tagged 2 moved as one body. The undoped stacks' and crystalline oxides' values were calculated beforehand in our DFT code, with the same PAW files. A threshold shift is the vacuum step of a blank, which is the same stack with a layer of HfO₂, less this stack's. The learned potential is poor for open 4f shells, so it melted La in place of Nd, and only the DFT relaxation tells the two apart. There Nd is trivalent, with its 4f electrons held in the core, so their levels are left out of the gap. The learned potential is poor for open 4f shells, so it melted Y in place of Sm, and only the DFT relaxation tells the two apart. There Sm is trivalent, with its 4f electrons held in the core, so their levels are left out of the gap.", "check_against_measurements": "This method missed its check: for six elements, differences between mean shifts were 0.32 V off, where 0.25 was allowed and predicting no change gives 0.44. That supports a large change's direction, and not its size. The other quantities are unchecked. No measured shift was compared for Nd. No measured shift was compared for Sm.", "limits": "There is no silicon channel, gate metal or fixed charge, and the layer was put at the interface by hand. The potentials have no explicit long-range electrostatics. PET-MAD's energies favour large dipoles more than r²SCAN's do, so it probably exaggerates differences between layers. The slab's free faces can set its gap. The melt's height is fixed by an assumed volume for each oxide, which the added thickness mostly repeats.", "note": "This is one small glass. Its step scatters from glass to glass by 0.6 to 1.2 V, depending on the layer, so only the mean of many is a prediction. A state's shares are as our DFT code divides it among the atoms, and another division would give other shares.", "caution": "Some of these results are doubtful; see the notes after them.", "zero_of_the_shifts": "The blank only adds HfO₂ to HfO₂, which should shift nothing, yet its vacuum step lies 0.26 ± 0.05 V from that of the stack with no layer, for an unknown cause. So the zero of these shifts is unsure by about that much, and those from the blank were mostly more negative than the measured ones.", "threshold_shift_of_all_cells_V": {"mean": -0.48, "standard_error": 0.07, "cells": 128, "mean_from_the_stack_with_no_layer": -0.215}, "r2SCAN": {"vacuum_step_hafnia_less_silica_eV": -1.054, "slab_gap_eV": 4.179, "highest_filled_state_shares": {"O": 0.94, "Si": 0.01, "Hf": 0.01, "Nd": 0.03, "Sm": 0.0}, "lowest_empty_state_shares": {"O": 0.58, "Si": 0.3, "Hf": 0.02, "Nd": 0.09, "Sm": 0.01}, "threshold_shift_V": -0.807, "largest_force_left_eV_per_angstrom": 0.112, "dopants": {"Nd": {"effective_coordination_number": 5.9, "oxygen_bond_angstrom": 2.401, "share_of_its_oxygens_on_Si": 0.32, "share_of_its_oxygens_on_Hf": 0.6}, "Sm": {"effective_coordination_number": 5.48, "oxygen_bond_angstrom": 2.324, "share_of_its_oxygens_on_Si": 0.27, "share_of_its_oxygens_on_Hf": 0.64}}, "Si_O_Si_bridges": 44, "oxygens_on_one_Si": 8, "O_O_bonds": 0}, "structure_from_the_learned_potentials": {"cell_angstrom": [10.5, 10.5, 29.0], "elements": "O O O O Si O Si O O O O O Si O O Si Si Si O Si Si O O O Si O Si O O Si O O O Si O O O O O Si Si O O Si O O O O O Si Si O O O O O O Si Si O Si O O O Si Si O O Si O O Si O Hf Hf O O O O O O O O O O O O Hf O O Hf Hf O O O Hf Hf O O Hf O Hf Hf O Hf Hf Hf Hf O O Hf O Hf O O O O O O O O O O Hf O O O O Hf Hf Hf Hf O O O O Hf O Hf O O Hf O O Nd Nd O O O Nd O Nd O O O O O Nd O O Sm O Sm Nd", "tags": "01001111001000010100011011110001001000001110110010001011111100011010110121211222221112211222122211121112112111222212111121112122211212222221211111111111111111111111", "positions_angstrom": [[7.958, 3.794, 7.548], [5.995, 8.454, 9.99], [5.118, 6.359, 5.248], [9.864, 5.05, 5.997], [2.888, 9.724, 9.41], [0.597, 2.919, 9.512], [2.615, 5.358, 12.632], [4.823, 2.003, 10.944], [9.252, 0.925, 7.7], [0.346, 1.408, 5.566], [3.111, 3.505, 9.478], [6.62, 9.999, 7.562], [1.799, 3.466, 8.511], [5.679, 4.941, 7.337], [5.818, 0.955, 5.389], [10.161, 5.996, 11.937], [1.825, 1.175, 6.244], [6.897, 7.456, 10.937], [1.164, 7.209, 6.455], [4.845, 2.131, 5.94], [5.746, 4.946, 5.704], [6.416, 3.514, 9.593], [3.464, 4.062, 12.051], [1.703, 10.051, 6.25], [0.944, 1.478, 10.177], [4.721, 8.53, 12.89], [7.394, 4.766, 12.265], [7.004, 3.135, 11.919], [5.318, 7.782, 7.578], [0.31, 5.913, 7.029], [3.46, 8.271, 5.903], [2.935, 5.52, 14.202], [8.858, 8.914, 8.729], [5.643, 9.071, 8.511], [2.97, 9.081, 10.848], [2.117, 8.838, 8.328], [7.311, 4.863, 5.239], [4.976, 3.59, 5.188], [1.847, 2.175, 7.532], [2.095, 8.552, 6.73], [9.276, 7.396, 9.337], [7.1, 8.856, 14.626], [7.466, 1.03, 9.91], [9.296, 1.217, 6.07], [8.928, 4.933, 11.731], [1.978, 1.967, 11.444], [4.357, 10.012, 8.829], [9.771, 6.56, 8.054], [9.869, 6.782, 13.313], [6.4, 3.652, 8.021], [5.002, 7.804, 5.978], [8.697, 2.614, 5.494], [7.868, 6.801, 9.814], [8.28, 0.032, 5.521], [10.049, 0.59, 10.222], [6.975, 0.423, 13.048], [1.036, 5.116, 12.186], [8.83, 0.193, 9.123], [6.465, 2.244, 10.601], [2.988, 6.756, 11.906], [6.719, 10.214, 5.925], [3.318, 1.574, 5.666], [5.481, 2.404, 7.45], [9.348, 9.776, 13.679], [7.756, 9.528, 13.245], [8.514, 4.124, 6.052], [2.028, 0.57, 9.428], [6.064, 8.851, 5.3], [3.377, 2.848, 10.981], [6.47, 6.044, 11.713], [1.253, 4.799, 7.761], [3.272, 8.331, 12.242], [6.12, 2.366, 21.988], [8.586, 9.278, 19.689], [7.585, 2.364, 23.381], [9.812, 9.639, 18.157], [10.017, 4.108, 20.174], [0.867, 5.867, 21.992], [0.867, 9.371, 21.988], [0.87, 2.37, 21.998], [8.843, 9.38, 21.791], [3.631, 7.62, 23.747], [7.483, 0.759, 19.579], [8.81, 1.951, 14.845], [9.921, 5.558, 18.074], [6.437, 4.112, 23.81], [3.594, 9.381, 21.792], [0.791, 0.608, 18.296], [7.568, 3.954, 19.416], [3.629, 4.118, 23.758], [5.007, 7.615, 22.282], [7.59, 5.864, 23.38], [2.275, 7.631, 15.866], [1.192, 7.619, 23.8], [8.845, 2.368, 21.799], [5.001, 0.617, 22.28], [3.49, 6.02, 16.081], [6.774, 1.224, 16.694], [4.671, 2.198, 18.105], [10.251, 0.62, 22.283], [2.121, 5.416, 17.651], [5.911, 7.615, 18.418], [3.268, 9.357, 19.642], [6.442, 7.615, 23.806], [3.264, 5.845, 19.717], [5.929, 0.473, 18.324], [7.59, 9.368, 23.377], [3.377, 2.319, 19.725], [10.016, 0.631, 20.157], [2.093, 2.365, 17.956], [2.339, 5.867, 23.377], [6.117, 9.366, 21.992], [2.338, 2.368, 23.386], [8.877, 4.119, 23.754], [2.191, 0.677, 19.912], [1.185, 0.617, 23.81], [5.185, 7.2, 16.0], [1.797, 3.036, 15.272], [2.154, 4.088, 19.912], [7.193, 6.064, 17.776], [8.876, 0.616, 23.756], [4.67, 9.346, 18.081], [4.707, 4.114, 20.089], [8.592, 5.84, 19.56], [6.434, 0.617, 23.806], [4.739, 0.6, 20.127], [3.627, 0.62, 23.754], [1.189, 4.121, 23.812], [10.254, 7.62, 22.279], [8.762, 2.34, 19.746], [3.379, 2.518, 16.259], [10.253, 4.116, 22.286], [7.38, 7.537, 19.854], [8.844, 5.87, 21.795], [8.881, 7.621, 23.748], [3.597, 5.864, 21.794], [2.338, 9.371, 23.376], [3.594, 2.372, 21.8], [5.002, 4.113, 22.286], [9.864, 7.609, 20.039], [6.118, 5.863, 21.995], [0.741, 4.046, 18.458], [4.737, 7.648, 20.133], [9.993, 2.392, 18.146], [4.324, 9.227, 14.989], [8.653, 10.305, 16.153], [7.64, 8.431, 12.012], [0.499, 0.434, 16.135], [7.194, 9.239, 17.99], [0.387, 1.737, 14.223], [2.23, 7.542, 19.694], [6.652, 2.255, 14.399], [4.248, 1.122, 15.217], [4.526, 6.03, 18.156], [10.264, 7.041, 10.629], [4.574, 4.122, 16.16], [2.265, 9.002, 13.353], [7.634, 6.691, 15.318], [7.261, 4.75, 13.88], [2.037, 9.57, 18.036], [0.454, 8.284, 14.34], [9.537, 7.867, 15.976], [5.801, 4.215, 18.156], [0.708, 7.618, 17.769]]}, "structure_after_r2SCAN": {"cell_angstrom": [10.5, 10.5, 29.0], "elements": "O O O O Si O Si O O O O O Si O O Si Si Si O Si Si O O O Si O Si O O Si O O O Si O O O O O Si Si O O Si O O O O O Si Si O O O O O O Si Si O Si O O O Si Si O O Si O O Si O Hf Hf O O O O O O O O O O O O Hf O O Hf Hf O O O Hf Hf O O Hf O Hf Hf O Hf Hf Hf Hf O O Hf O Hf O O O O O O O O O O Hf O O O O Hf Hf Hf Hf O O O O Hf O Hf O O Hf O O Nd Nd O O O Nd O Nd O O O O O Nd O O Sm O Sm Nd", "tags": "01001111001000010100011011110001001000001110110010001011111100011010110121211222221112211222122211121112112111222212111121112122211212222221211111111111111111111111", "positions_angstrom": [[7.958, 3.794, 7.548], [5.977, 8.445, 9.973], [5.118, 6.359, 5.248], [9.864, 5.05, 5.997], [2.895, 9.719, 9.392], [0.593, 2.911, 9.498], [2.594, 5.271, 12.415], [4.816, 1.888, 10.876], [9.252, 0.925, 7.7], [0.346, 1.408, 5.566], [3.125, 3.449, 9.443], [6.62, 9.999, 7.562], [1.799, 3.466, 8.511], [5.679, 4.941, 7.337], [5.818, 0.955, 5.389], [10.128, 5.9, 11.806], [1.825, 1.175, 6.244], [6.843, 7.398, 10.906], [1.164, 7.209, 6.455], [4.845, 2.131, 5.94], [5.746, 4.946, 5.704], [6.405, 3.458, 9.585], [3.498, 3.981, 11.952], [1.703, 10.051, 6.25], [0.932, 1.456, 10.124], [5.017, 8.216, 12.55], [7.423, 4.66, 12.161], [6.995, 3.039, 11.86], [5.318, 7.782, 7.578], [0.31, 5.913, 7.029], [3.46, 8.271, 5.903], [2.808, 5.452, 13.984], [8.858, 8.914, 8.729], [5.643, 9.071, 8.511], [2.993, 9.048, 10.809], [2.117, 8.838, 8.328], [7.311, 4.863, 5.239], [4.976, 3.59, 5.188], [1.847, 2.175, 7.532], [2.095, 8.552, 6.73], [9.209, 7.38, 9.313], [7.242, 8.869, 14.436], [7.46, 0.972, 9.844], [9.296, 1.217, 6.07], [8.925, 4.821, 11.545], [1.967, 1.902, 11.406], [4.357, 10.012, 8.829], [9.771, 6.56, 8.054], [9.848, 6.614, 13.223], [6.4, 3.652, 8.021], [5.002, 7.804, 5.978], [8.697, 2.614, 5.494], [7.787, 6.767, 9.72], [8.28, 0.032, 5.521], [10.044, 0.574, 10.201], [7.084, 0.373, 12.756], [1.037, 5.059, 11.921], [8.818, 0.164, 9.102], [6.457, 2.149, 10.551], [3.035, 6.649, 11.681], [6.719, 10.214, 5.925], [3.318, 1.574, 5.666], [5.481, 2.404, 7.45], [9.475, 9.704, 13.403], [7.864, 9.497, 13.018], [8.514, 4.124, 6.052], [2.026, 0.556, 9.387], [6.064, 8.851, 5.3], [3.393, 2.752, 10.921], [6.496, 5.949, 11.671], [1.253, 4.799, 7.761], [3.494, 8.17, 12.064], [6.273, 2.098, 21.509], [8.708, 9.023, 19.232], [7.738, 2.096, 22.901], [9.969, 9.418, 17.754], [10.193, 3.81, 19.692], [1.02, 5.599, 21.512], [1.02, 9.103, 21.508], [1.023, 2.102, 21.518], [8.996, 9.112, 21.311], [3.784, 7.352, 23.268], [7.629, 0.456, 19.237], [8.957, 1.779, 14.581], [10.094, 5.308, 17.612], [6.59, 3.844, 23.331], [3.747, 9.113, 21.312], [0.957, 0.357, 17.896], [7.748, 3.736, 19.049], [3.782, 3.85, 23.278], [5.16, 7.347, 21.802], [7.742, 5.595, 22.9], [2.557, 7.488, 15.689], [1.345, 7.351, 23.321], [8.998, 2.099, 21.319], [5.154, 0.349, 21.801], [3.653, 5.834, 15.769], [7.082, 1.38, 16.586], [4.731, 1.893, 17.65], [10.404, 0.352, 21.803], [2.279, 5.185, 17.254], [6.055, 7.372, 17.899], [3.442, 9.088, 19.172], [6.595, 7.346, 23.327], [3.427, 5.548, 19.246], [6.084, 0.26, 17.933], [7.743, 9.1, 22.898], [3.493, 2.083, 19.264], [10.2, 0.421, 19.699], [2.2, 2.115, 17.465], [2.492, 5.599, 22.898], [6.27, 9.098, 21.512], [2.491, 2.1, 22.906], [9.03, 3.85, 23.275], [2.354, 0.431, 19.471], [1.338, 0.349, 23.33], [5.434, 6.992, 15.674], [2.023, 2.647, 14.691], [2.292, 3.818, 19.45], [7.412, 5.83, 17.288], [9.029, 0.348, 23.276], [4.812, 9.129, 17.56], [4.858, 3.825, 19.609], [8.75, 5.598, 19.083], [6.587, 0.349, 23.327], [4.904, 0.328, 19.663], [3.78, 0.352, 23.274], [1.342, 3.853, 23.332], [10.407, 7.352, 21.799], [8.894, 2.069, 19.268], [3.536, 2.223, 15.787], [10.406, 3.848, 21.807], [7.54, 7.292, 19.345], [8.997, 5.601, 21.315], [9.034, 7.353, 23.268], [3.75, 5.596, 21.315], [2.491, 9.103, 22.896], [3.747, 2.104, 21.32], [5.154, 3.845, 21.806], [10.031, 7.348, 19.57], [6.271, 5.594, 21.516], [0.865, 3.777, 17.99], [4.915, 7.421, 19.63], [10.114, 2.111, 17.654], [4.598, 9.0, 14.734], [8.818, 10.196, 15.85], [7.766, 8.339, 11.864], [0.658, 0.042, 15.626], [7.327, 9.06, 17.517], [0.456, 1.405, 13.804], [2.416, 7.264, 19.267], [6.813, 2.138, 14.212], [4.643, 0.847, 14.927], [4.724, 5.726, 17.711], [10.2, 7.035, 10.59], [4.672, 3.844, 15.638], [2.671, 8.876, 13.292], [7.877, 6.605, 15.001], [7.382, 4.603, 13.78], [2.157, 9.308, 17.643], [0.672, 8.201, 14.134], [9.721, 7.732, 15.738], [6.052, 3.853, 17.613], [0.861, 7.365, 17.453]]}, "notes_on_the_results": {"known_limit": "Where our DFT code holds a lanthanide's 4f shell in the core, it uses pslibrary's PAW files with an added f projector. That projector was set by agreement with VASP, so a repeat in VASP isn't wholly independent. "}, "run_times": ["melt and quench of 2 cells with the learned potential PET-MAD, 64 runs (164 atoms): 2,916 to 4,838 s each on 4 vCPUs (AMD EPYC, Intel Xeon).", "r²SCAN relaxation in our DFT code, 128 runs (164 atoms): 154 to 1,115 s each on 16 vCPUs (AMD EPYC, Intel Xeon).", "HSE06 single point in our DFT code, 4 runs (164 atoms): 474 to 1,267 s each on 16 vCPUs (AMD EPYC, Intel Xeon)."]}